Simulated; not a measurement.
{"formula": "InSe", "space_group": "I4/mmm", "property": "orbital make-up of the electronic states", "method": {"name": "r²SCAN, with Löwdin's projections of the states", "program": "our DFT code", "known_error": "In our tests on 61 crystals, our DFT code and VASP agreed within 0.05 eV on a centre and 1 point on a share nine times in ten, but another choice of orbitals often changes a share by 10 to 60% of itself, and typically moves a centre by 0.1 eV, or by 0.3 for an early metal's d and 0.7 for a metal's p."}, "notes": ["Our DFT code projects the states on free atoms' orbitals, made orthogonal by Löwdin's method, and our own script averages over energy, so counts and shares are approximate.", "A shell's centre is the mean energy of the middle 80% of its filled states, over all its element's atoms, and its marks are the means around their 10% and 90% points. Its count includes its share of the bonds, so a formally empty shell has one too.", "Energies are from the Fermi level, and states are counted down to −17 eV. A shell may have gaps between its marks, so its centre is a mean and needn't be a level. Weight in a distant band can pull a mark far out, and the centre too.", "Densities of states are of both spins, and are converged to about 5%, except beside narrow peaks and in dips. Those at the Fermi level are averaged over about 0.1 eV, so beside a steep edge they take in its tail.", "The rest of the states lies in shells that aren't named, such as most elements' outer s, or in no orbital, as between the atoms.", "These states are calculated without spin–orbit coupling, which would split In 5p and Se 4p."], "caution": "The crystal's structure or ground state is in some doubt; see the notes after the results.", "values": {"filled_shells": {"In 5s": {"electrons_per_atom": 1.2, "centre_eV": -5.29, "lower_mark_eV": -8.8, "upper_mark_eV": -1.5}, "In 5p": {"electrons_per_atom": 1.6, "centre_eV": null, "lower_mark_eV": null, "upper_mark_eV": -1.3}, "Se 4p": {"electrons_per_atom": 4.5, "centre_eV": -2.86, "lower_mark_eV": -5.7, "upper_mark_eV": -1.0}}, "states_at_the_fermi_level_per_eV_per_atom": 0.04, "mean_states_per_eV_per_atom_in_ranges_from_the_fermi_level": {"−1.5 to 0 eV": 0.4, "−0.3 to 0 eV": 0.088, "0 to 0.3 eV": 0.041, "0 to 1.5 eV": 0.13}, "shares_at_the_fermi_level_percent": {"Se 4p": 50, "In 5s": 36, "In 5p": 10, "the rest": 4}, "states_at_the_fermi_level_per_eV_per_atom_of_its_element": {"In 5s": 0.029, "In 5p": 0.008, "Se 4p": 0.04}}, "structure": {"cell": {"a": 4.173, "c": 11.504}, "sites": [["In", "4e", 0, 0, 0.1228], ["Se", "4e", 0, 0, 0.3528]], "relaxed_in": "r²SCAN", "starting_structure": "a calculated one from the Materials Cloud three-dimensional crystals database, as copied in the data set Massive Atomic Diversity"}, "ground_state": {"method": "r²SCAN", "program": "our DFT code", "energy_above_hull_meV_per_atom": 76, "magnetic_order": "none"}, "notes_on_the_results": {"notes": ["Part of In 5p lies far down, among the s bands, which pull its lower mark down to −13.3 eV, and can pull its centre too, which comes out at −4.83 eV, so neither is given as a value.", "Within 1.5 eV of the Fermi level the density of states, per eV and atom and averaged over about 0.1 eV, is highest (0.80) at the lower end of that range. Within 1.5 eV of the Fermi level it is lowest (0.027) at +0.05 eV.", "The remaining notes are on the crystal's structure and ground state.", "The crystal lies 76 meV per atom above another structure of this formula, one from the Materials Project in space group P6_3/mmc.", "The ground state's bands, in r²SCAN, touch or overlap only slightly, and that functional can close a real gap."]}, "run_times": {"this_property": ["Our DFT code, r²SCAN single point with density of states (4 atoms, 9×9×9 k-mesh, 17×17×17 k-mesh for the density of states): 26 s on 4 vCPUs (AMD EPYC)."]}}